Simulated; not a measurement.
{"formula": "Mg3(BO3)2", "space_group": "Pnnm", "property": "point defect", "of": {"defect": "Cl on O's site", "site": ["O", "8h", 0.2019, 0.7044, 0.3609]}, "method": {"name": "DD-RSH-CAM supercell at one k-point, with the atoms held where r²SCAN left them after a search in PBEsol, and corrected for its size", "program": "VASP 6.6.1, with our DFT code for the band gap and the permittivities, and pydefect 0.10.1 for the correction", "known_error": "Seventeen donors' levels were 0.19 eV from measured ones on average, but the six deeper than 0.1 eV were 0.4 off and the worst 1.7."}, "notes": ["Charges from +1 to −1 were calculated, in a supercell of 88 atoms whose images lie 10.0 Å apart. There, at one mean-value k-point, away from Γ, VASP relaxed eleven defect structures with PBEsol, and then, with r²SCAN, the best at each charge that the defect held. A relaxation stops, often at its first step in the second functional, once it is predicted to gain under 4 meV more in the first or 8 meV in the second, and that gain is counted. One that runs out of steps may have up to 50 meV left. The size correction (after Kumagai and Oba) uses a static permittivity of 7.0 to 7.4 by axis. Of two sites it is on the one that is lowest at a charge of +1, by 0.38 eV in PBEsol. Its other charges were started only there, and on another site its levels may differ.", "Only the nearest neighbours are listed, so longer bonds may be left out.", "In our tests on nine oxides of Zn, Cd or main-group metals, DD-RSH-CAM's gap was always wider than the measured one, by 0.7 eV on average. So this gap may be too wide, and levels may lie nearer one edge or both than is given.", "The remaining notes are on the crystal's structure and ground state.", "The gap in r²SCAN is typically 20 to 30% too narrow, by our tests."], "caution": "Some of these results are doubtful; see the notes after them.", "structure": {"cell": {"a": 4.499, "b": 5.39, "c": 8.411}, "sites": [["Mg", "2a", 0, 0, 0], ["Mg", "4f", 0, 0.5, 0.1867], ["B", "4g", 0.4539, 0.2555, 0], ["O", "4g", 0.2508, 0.6793, 0], ["O", "8h", 0.2019, 0.7044, 0.3609]], "relaxed_in": "r²SCAN", "starting_structure": "a measured one from the Crystallography Open Database"}, "values": {"host_band_gap_eV": 9.7, "stable_charges": [1, -1], "transition_levels": [{"charges": "+1/-1", "above_valence_band_eV": 6.8, "below_conduction_band_eV": 2.9}]}, "ground_state": {"method": "r²SCAN", "program": "our DFT code", "energy_above_hull_meV_per_atom": 0, "magnetic_order": "none"}, "notes_on_the_results": {"notes": ["VASP then ran DD-RSH-CAM on three of the defect's structures and on the perfect cell, with the atoms held. Those are the states that were stable in r²SCAN or might become so, and the hybrid hasn't tested any other charge. The valence-band top is the perfect cell's highest level, moved by r²SCAN's step from its k-point to the true top, and the gap of 9.7 eV is DD-RSH-CAM's by our DFT code. DD-RSH-CAM's share of exact exchange falls from 100% at short range to 36% at long range, which is the inverse of the crystal's electronic permittivity, and is half way between at 0.3 Å.", "As the Fermi level rises through the gap, the defect's charge goes from +1 to −1. (+1/−1) lies 6.80 eV above the valence-band top and 2.90 eV below the conduction-band bottom. It takes more than one electron at once (negative U), and there the charge 0 lies 0.38 eV higher.", "Counting from the valence-band top, the study from r²SCAN's energies, in HSE06's gap of 7.3 eV, has (+1/−1) at 5.06 eV. That puts (+1/−1) 2.20 eV below HSE06's conduction-band bottom.", "At a charge of +1, it has 1 B at 1.91 Å and 3 Mg at 2.31 to 2.41 Å, where O had 1 B at 1.39 Å and 3 Mg at 2.05 to 2.12 Å. At a charge of −1, it has 3 Mg at 2.25 to 2.33 Å, 1 B at 2.37 Å and 1 O at 2.73 Å, where O had 1 B at 1.39 Å, 3 Mg at 2.05 to 2.12 Å and 1 O at 2.34 Å, and lies 0.3 Å off the site, and one B atom has moved 0.8 Å away from the defect's site.", "At a charge of −1, DD-RSH-CAM leaves a force of 0.9 eV/Å, net of any in the perfect cell, on an atom, so that state might gain up to some tenths of an eV by relaxing."]}, "run_times": {"this_property": ["Our DFT code, r²SCAN DFPT permittivity and Born charges with their ground state (22 atoms, 48 k-points, further k-points of its own for the field's response): 13 s on 16 vCPUs (AMD EPYC).", "Our DFT code, RPA@r²SCAN dielectric matrix at one q-point with its ground state (22 atoms, 4 k-points, 851 empty bands, 150 eV screening cutoff): 34 s on 16 vCPUs (AMD EPYC).", "Our DFT code, DD-RSH-CAM single point (22 atoms, 32 k-points): 39 s on 16 vCPUs (AMD EPYC).", "Our DFT code, DD-RSH-CAM's screened stand-in single point with band energies (22 atoms, 32 k-points, bands at 1 k-point): 47 s on 16 vCPUs (AMD EPYC).", "Our DFT code, r²SCAN single point (22 atoms, 48 k-points): 7 s on 4 vCPUs (AMD EPYC).", "Our DFT code, HSE06 single point with band energies (22 atoms, 32 k-points, bands at 1 k-point): 38 s on 16 vCPUs (AMD EPYC).", "Our DFT code, r²SCAN single point with band energies (22 atoms, 108 k-points, bands at 4 k-points): 11 s on 4 vCPUs (AMD EPYC).", "Our DFT code, r²SCAN DFPT Γ-point phonons, permittivity and Born charges with their ground state (22 atoms, 48 k-points, further k-points of its own for the field's response): 25 s on 16 vCPUs (AMD EPYC).", "pydefect, finite-size charge corrections, 12 runs: 2 to 3 s each on 4 vCPUs, summing to 31 s.", "Its runs, timed or not, include those on the perfect crystal, and the semilocal search for the defect's structures."]}}